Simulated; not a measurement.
{"formula": "Rh5IrGa6", "space_group": "Immm", "property": "optical response and colour of a metal", "method": {"name": "r²SCAN", "program": "dft", "known_error": "In our tests on 21 metals, its reflectance near 633 nm missed the measured one by 4 percentage points in the median, but by 19 to 28 in copper, TiN and AuAl₂, and in an earlier test by 38 in VN."}, "notes": ["The spectrum is that of independent particles, without local fields or spin–orbit coupling. The free electrons' damping isn't calculated, but taken as 0.1 eV. The transitions between bands are smeared by 0.1 eV, and their lifetimes, which would smooth peaks and dips, are left out.", "A reflectance is a flat surface's at normal incidence, and the colour is that of its mirror reflection in daylight. They and ε are means over polarisations. The film is free-standing and has that mean ε, and the sunlight is AM1.5G. The sphere is far smaller than the wavelength, and a value for a range is a mean over photon energy. The dip is the lowest clear local minimum from 390 to 750 nm, and its place is only rough.", "The lowest plasmon is taken as the first energy at which ε₁ rises through zero with an ε₂ under 2, or under 5 if that zero is sharp. The strongest peak of energy loss can lie far higher. Over 8 eV ε₁ often grazes zero, so the plasmon can be many eV wide, and another zero could have counted. Its energy hasn't been tested against measurement."], "structure": {"cell": {"a": 4.257, "b": 6, "c": 12.771}, "sites": [["Rh", "2a", 0, 0, 0], ["Rh", "4i", 0, 0, 0.334], ["Rh", "4j", 0.5, 0, 0.1675], ["Ir", "2d", 0.5, 0, 0.5], ["Ga", "4h", 0, 0.252, 0.5], ["Ga", "8l", 0, 0.249, 0.1672]], "relaxed_in": "r²SCAN", "starting_structure": "a calculated one from the Alexandria database"}, "values": {"unscreened_plasma_energy_of_free_electrons_eV": 4.88, "polarisation_of_plasmon_and_onset": "none, as they are those of the mean ε", "lowest_plasmon_eV": 19.51, "interband_onset_eV": null, "reflectance_percent": {"450 nm": 47, "550 nm": 47, "633 nm": 44, "650 nm": 44}, "permittivity_at_633_nm": {"ε1": 5.4, "ε2": 14}, "dip_in_reflectance": {"wavelength_nm": 650, "reflectance_percent": 43}, "interband_ε2": {"0.5 eV": 18, "0.75 eV": 19, "1 eV": 21, "1.25 eV": 21, "1.5 eV": 17, "2 eV": 15, "3 eV": 12, "5 eV": 5.0}, "colour_CIELAB": {"L*": 74, "a*": -3, "b*": -1, "C*": 3}, "sunlight_absorbed_by_an_opaque_piece_percent": 47, "daylight_through_a_10_nm_film_percent": 27, "width_of_hyperbolic_range_eV": 0.0, "absorption_of_a_small_sphere_in_water_um2_per_um3": {"400 to 700 nm": 15, "700 to 1350 nm": 7.5}, "mean_interband_ε2_from_800_to_2500_nm": 19}, "ground_state": {"method": "r²SCAN", "program": "dft", "energy_above_hull_meV_per_atom": 0, "magnetic_order": "none"}, "notes_on_the_results": {"notes": ["The mean ε₁ first rises through zero at 1.60 eV, but with an ε₂ of 15 that is too damped to count as a plasmon. The lowest zero that is sharp, or has little loss, is the plasmon at 19.51 eV.", "Up to 8 eV, the mean ε₂ of the transitions between bands has local peaks of 17 at 2.4 eV and 12 at 6.4 eV. It is already over 1 at 0.3 eV, the lowest energy that is looked at, so no onset is given. A clear window, in which it stays under 1 just above the plasmon, is looked for only where the plasmon lies under 5 eV.", "Between 0.5 and 5 eV, a small sphere of it in water absorbs with its most prominent peak at 4.52 eV, where its cross-section for each volume is 57 μm² per μm³ and ε is 0.23 + 6.3i. The sphere's plasmon needs ε₁ near −3.5 and a small ε₂."]}, "run_times": {"this_property": ["r²SCAN single point with independent-particle optics (12 atoms, 432 k-points, 174 bands, k·p interpolation between the k-points): 4.8 min on 4 vCPUs (AMD EPYC)."]}}